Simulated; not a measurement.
{"formula": "Cs2CdGe3S8", "space_group": "P2_12_12_1", "property": "relaxed structure and ground state", "method": {"name": "PBE0", "program": "dft", "in_general": "The crystal is relaxed with density functional theory in a plane-wave PAW code, using PBE0, a hybrid functional with a quarter of exact exchange, with spin. DFT starts from a learned potential's guess (PET-MAD or PET-OMat) where that lies near the starting structure, and from the starting structure too where the guess goes far. A few collinear magnetic orders are tried wherever a moment survives, and the relaxation keeps the starting symmetry unless such an order lowers it. All this is at 0 K, for perfectly ordered crystals, without zero-point energy, spin–orbit coupling, a Hubbard U or long-range dispersion forces. Here r²SCAN relaxes each crystal first and searches its magnetic orders. PBE0 then relaxes it again on a coarser k-mesh, and its energy is corrected to the usual mesh by the change that r²SCAN shows between the two. In HSE06, where we tested it, that leaves an error of about 2 meV per atom in an insulator, and up to 20 in a metal. Where both functionals give a crystal no moments and a gap of over 0.15 eV, and r²SCAN shows that the coarser mesh displaces its structure, that is corrected in the same way.", "caveats": ["PBE0 is meant for wide gaps. In our tests, those that it put under 5 eV were 0.5 eV too wide on average, though ZnO's and AgCl's were a little too narrow."]}, "values": {"volume_Å3_per_atom": 31.38, "density_g_per_cm3": 3.22, "formation_energy_eV_per_atom": -0.808, "band_gap_eV": 4.31, "least_direct_gap_eV": 4.31, "magnetic_order": "none"}, "structure": {"cell": {"a": 7.53, "b": 13.564, "c": 17.207}, "sites": [["Cs", "4a", 0.226, 0.2122, 0.3489], ["Cs", "4a", 0.2476, 0.1368, 0.9401], ["Cd", "4a", 0.0297, 0.9932, 0.6479], ["Ge", "4a", 0.0323, 0.5328, 0.3486], ["Ge", "4a", 0.2265, 0.5453, 0.6819], ["Ge", "4a", 0.2395, 0.5436, 0.0214], ["S", "4a", 0.0024, 0.1097, 0.7627], ["S", "4a", 0.0159, 0.4312, 0.2433], ["S", "4a", 0.0087, 0.0981, 0.5246], ["S", "4a", 0.0179, 0.4259, 0.4507], ["S", "4a", 0.2074, 0.1229, 0.1494], ["S", "4a", 0.2044, 0.3891, 0.6383], ["S", "4a", 0.2354, 0.3861, 0.0632], ["S", "4a", 0.233, 0.3754, 0.8488]], "relaxed_in": "PBE0", "starting_structure": "a measured one from the Crystallography Open Database", "before_relaxation": {"space_group": "P2_12_12_1", "cell": {"a": 7.419, "b": 12.51, "c": 17.084}, "sites": [["Cs", "4a", 0.231, 0.1928, 0.3487], ["Cs", "4a", 0.2479, 0.1322, 0.9452], ["Cd", "4a", 0.0298, 0.9992, 0.6518], ["Ge", "4a", 0.029, 0.5297, 0.3461], ["Ge", "4a", 0.2315, 0.5481, 0.6774], ["Ge", "4a", 0.239, 0.5552, 0.0172], ["S", "4a", 0.0041, 0.1182, 0.7701], ["S", "4a", 0.009, 0.4218, 0.2393], ["S", "4a", 0.0097, 0.1158, 0.5307], ["S", "4a", 0.0124, 0.4124, 0.448], ["S", "4a", 0.2104, 0.1294, 0.15], ["S", "4a", 0.2138, 0.3768, 0.6371], ["S", "4a", 0.2323, 0.3833, 0.056], ["S", "4a", 0.2336, 0.3716, 0.8437]]}}, "measured": ["Measured at an unlisted temperature: a = 7.419 Å, b = 12.510 Å and c = 17.084 Å (Morris et al., Chemistry of Materials, 2013; COD 4001809). The relaxed volume is 10.8% larger. In the measured cell, the relaxed fractional coordinates put every atom within 0.25 Å of its measured place."], "notes_on_the_results": {"notes": ["Relaxed Cs₂CdGe₃S₈: space group P2_12_12_1, 56 atoms in the primitive cell, 31.38 Å³ per atom, 3.22 g/cm³", "Neighbours: Cs1 has 8 S at 3.64 to 4.17 Å [2 more S at 4.50 to 4.51 Å]. Cs2 has 9 S at 3.59 to 3.99 Å. Cd has 4 S (1 at 2.53, 2 at 2.54 and 1 at 2.56 Å) [CdS₄ tetrahedron, angles 103 to 116°]. Ge1, Ge2 and Ge3 have 4 S at 2.15 to 2.28 Å [GeS₄ tetrahedron, angles 95 to 118°]. S1 and S5 have 1 Ge at 2.15 to 2.18 Å, 1 Cd at 2.53 to 2.54 Å (Ge–S–Cd 99 to 107°) and 2 Cs at 3.59 to 3.72 Å. S2, S4 and S6 have 2 Ge at 2.23 to 2.28 Å (84 to 105° apart) and 2 Cs at 3.73 to 4.17 Å. S3 has 1 Ge at 2.16 Å, 1 Cd at 2.56 Å (Ge–S–Cd 100°) and 3 Cs (1 at 3.77, 1 at 3.95 and 1 at 3.99 Å). S7 has 2 Ge at 2.25 and 2.26 Å (84° apart) and 3 Cs (1 at 3.69, 1 at 3.87 and 1 at 3.99 Å). S8 has 1 Ge at 2.16 Å, 1 Cd at 2.54 Å (Ge–S–Cd 106°) and 1 Cs at 3.60 Å. The shortest Ge–Ge distance is 3.02 Å and Cd–Ge 3.58 Å.", "Formation energy: −0.808 eV per atom, from bcc Cs (space group Im-3m), hcp Cd (space group P6_3/mmc), Ge (space group Fd-3m) and orthorhombic S₈ (space group Fddd).", "Magnetism: no moments.", "r²SCAN had relaxed the crystal to 29.95 Å³ per atom.", "Band gap (PBE0): 4.31 eV, direct, at Γ. On this structure r²SCAN's gap is 2.82 eV, and direct. PBE0 is meant for wide gaps. In our tests, those that it put under 5 eV were 0.5 eV too wide on average, though ZnO's and AgCl's were a little too narrow."]}, "run_times": {"this_calculation": ["The learned potential PET-MAD, first guess at the structure, which DFT may not use (56 atoms): 31 s on 4 vCPUs (Intel Xeon).", "r²SCAN single point, 3 runs (56 atoms): from 32 s (8 k-points, spin-polarised) to 3.9 min (45 k-points) on 16 vCPUs, summing to 5.2 min.", "r²SCAN single point (56 atoms, 4 k-points): 37 s on 4 vCPUs (Intel Xeon).", "r²SCAN relaxation (56 atoms, 8 k-points, 6 steps): 27 s on 16 vCPUs (AMD EPYC).", "PBE0 relaxation (56 atoms, 4 k-points, 8 steps): 3.4 min on 32 vCPUs (AMD EPYC).", "r²SCAN single point with band energies, 3 runs (56 atoms, 8 k-points): from 90 s (bands at 5 k-points) to 1.9 min (bands at 9 k-points) on 16 vCPUs (Intel Xeon), summing to 5.0 min.", "PBE0 single point with band energies (56 atoms, 4 k-points, bands at 3 k-points): 6.3 min on 32 vCPUs (AMD EPYC).", "Together these used 8.1 vCPU-hours."]}}